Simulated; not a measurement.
{"formula": "LiSc2I6", "space_group": "P-1", "property": "relaxed structure and formation energy", "method": {"name": "r²SCAN+rVV10", "program": "our DFT code", "known_error": "On layered crystals in our tests, it missed measured formation enthalpies by 0.08 eV per atom and volumes by 1.9% on average. Its competing phases and elements may have used any of our builds. Put on one zero, their energies agreed within 0.13 meV per atom in nine of ten, but about one magnetic run in fifty ended in another state."}, "notes": ["The values with spin–orbit coupling rest on a further run, with no atom moved and the spins started along c. All the others leave it out. In our tests on six compounds, our DFT code and VASP differed by 0.01 eV per atom on average in the coupling's effect on the formation energy.", "The hull is built from a list of measured and predicted phases of these elements, in the same method. Most of those were relaxed by a learned potential and then loosely by DFT, which in a few left the potential's cell as it was.", "In our tests the cohesive energies of 22 transition metals missed by 0.4 eV per atom on average, and a compound carries its elements' errors in proportion.", "A label such as Sc1 counts that element's sites, in the structure's order.", "The formation energy is relative to bcc Li, hcp Sc (ferromagnetic in r²SCAN+rVV10, unlike the real metal; the moments lower that metal by about 40 meV per Sc atom) and solid I₂.", "Its gap is called direct or indirect in the zone of the magnetic cell, which is twice as large as the crystal's primitive cell and folds its bands.", "Without a U, the gap in r²SCAN+rVV10 of a compound with moments on an open d shell can be several times too narrow.", "r²SCAN+rVV10 can choose the wrong magnetic order, or give one to a crystal that really has none."], "caution": "Some of these results are doubtful; see the notes after them.", "values": {"formation_energy_eV_per_atom": -1.381, "energy_above_hull_meV_per_atom": 17, "cohesive_energy_eV_per_atom": 3.47, "band_gap_eV": 0.43, "gap_is_direct": false, "least_direct_gap_eV": 0.47, "density_g_per_cm3": 4.6, "volume_Å3_per_atom": 34.43, "magnetic_order": "antiferromagnetic", "kind_of_order_is_decided_in_this_method": true, "net_moment_μB_per_formula_unit": 0.0, "formation_energy_with_spin_orbit_eV_per_atom": -1.363, "band_gap_with_spin_orbit_eV": 0.43, "dimensions_of_bonding": 2, "is_polar": false, "nearest_neighbours_Å": {"Sc–I": 2.8, "Li–I": 2.93}, "neighbours": {"Li": "6 I at 2.93 to 3.13 Å [LiI₆ octahedron, angles 87 to 94°]", "Sc1 and Sc2": "6 I at 2.80 to 3.04 Å [ScI₆ octahedron, angles 84 to 98°]", "I1": "3 Sc (1 at 3.00, 1 at 3.02 and 1 at 3.04 Å)", "I2 and I3": "1 Sc at 2.80 to 2.82 Å and 2 Li at 2.93 to 2.94 Å", "I4": "3 Sc (1 at 2.92, 1 at 2.93 and 1 at 3.04 Å)", "I5 and I6": "2 Sc at 2.87 to 2.95 Å and 1 Li at 2.96 to 3.13 Å"}, "shortest_distances_of_other_pairs_Å": {"Sc–Sc": 3.79}, "lowest_mixture_of_other_formulas": [{"formula": "LiSc3I8", "space_group": "R-3m", "share_of_atoms": 0.667, "formation_energy_eV_per_atom": -1.375, "structure_is_from": "Alexandria"}, {"formula": "ScI3", "space_group": "R-3", "share_of_atoms": 0.222, "formation_energy_eV_per_atom": -1.437, "structure_is_by_analogy": true}, {"formula": "LiI", "space_group": "Fm-3m", "share_of_atoms": 0.111, "formation_energy_eV_per_atom": -1.365, "structure_is_from": "the Materials Project"}], "energy_above_that_mixture_meV_per_atom": 6}, "structure": {"cell": {"a": 7.373, "b": 8.151, "c": 11.091, "alpha": 79.44, "beta": 77.43, "gamma": 73.9}, "sites": [["Li", "2i", 0.0053, 0.2516, 0.4918], ["Sc", "2i", 0.0013, 0.0614, 0.1806], ["Sc", "2i", 0.0024, 0.5976, 0.1759], ["I", "2i", 0.2313, 0.5909, 0.9169], ["I", "2i", 0.2402, 0.4151, 0.59], ["I", "2i", 0.2424, 0.9196, 0.5874], ["I", "2i", 0.2466, 0.0801, 0.9227], ["I", "2i", 0.2479, 0.2528, 0.2415], ["I", "2i", 0.2675, 0.7443, 0.2491]], "relaxed_in": "r²SCAN+rVV10", "before_relaxation": {"source": "a calculated one from the Alexandria database", "space_group": "C2/m", "cell": {"a": 15.42, "b": 4.126, "c": 12.529, "beta": 119.5}, "sites": [["Li", "2a", 0, 0, 0], ["Sc", "4i", 0.3389, 0, 0.6753], ["I", "4i", 0.0077, 0, 0.2519], ["I", "4i", 0.322, 0, 0.4239], ["I", "4i", 0.3429, 0, 0.9033]]}}, "notes_on_the_results": {"notes": ["DFT reaches this structure both by itself and after a learned potential has taken the relaxation's first steps. No distortion of lower symmetry was looked for, except any that an order of spins or orbitals brings, so the crystal may be unstable against one.", "The crystal's relaxation began in space group C2/m with 9 atoms in the primitive cell, and didn't keep that symmetry.", "Through its 6 I, Li shares edges with 2 Li and 4 Sc. Through its 6 I, each Sc shares edges with 2 Li and 4 Sc.", "The strongest bonds, judged by their lengths, form layers, and the shortest contact between those is I–I at 4.17 Å.", "The crystal lies 17 meV per atom above another structure of this formula, one built by analogy with a form of NaSc₂I₆, in space group P31c. That structure has a formation energy of −1.398 eV per atom and 34.5 Å³ per atom, and is listed with 18 atoms in its primitive cell. On its own mesh of k-points, that structure's gap is 0.9 eV in r²SCAN+rVV10 (a full calculation may find another magnetic order, and a gap that differs by about 1 eV).", "The pattern of the opposed spins is in doubt, since the order that was lowest in rougher runs seems to lack a change of structure by which the ground state gained.", "Spin–orbit coupling changes the gap by at most a third, and on average narrows the direct gaps by under a third of the least one, so the bands are taken not to be inverted by it. Its band edges weren't searched for again with spin–orbit coupling, so its gap with that may be too wide."]}, "run_times": {"relaxation_and_ground_state": ["The learned potential PET-MAD, first guess at the structure, which DFT may not use (9 atoms): 12 s on 4 vCPUs (Intel Xeon).", "Our DFT code, r²SCAN+rVV10 single point, 5 runs (9 atoms): from 14 s (81 k-points, light settings) to 30 s (54 k-points, spin-polarised, light settings) on 4 vCPUs, summing to 1.8 min.", "Our DFT code, r²SCAN+rVV10 single point, 24 runs (spin-polarised, light settings): from 5 s (9 atoms, 80 k-points) to 67 s (36 atoms, 32 k-points) on 16 vCPUs, summing to 7.2 min.", "Our DFT code, r²SCAN+rVV10 relaxation, 10 runs (spin-polarised): from 6 s (9 atoms, 54 k-points, 2 steps) to 5.0 min (36 atoms, 72 k-points, 2 steps) on 16 vCPUs, summing to 16 min.", "Our DFT code, r²SCAN+rVV10 single point with band energies, 4 runs (36 atoms, spin-polarised): from 34 s (12 k-points, bands at 13 k-points) to 3.6 min (72 k-points, bands at 39 k-points) on 16 vCPUs, summing to 8.5 min.", "Our DFT code, r²SCAN+rVV10+SOC single point with band energies (36 atoms, 12 k-points, bands at 13 k-points): 3.3 min on 16 vCPUs (Intel Xeon).", "Together these used 9.5 vCPU-hours."]}}